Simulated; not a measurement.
{"formula": "SrRhAgAs", "space_group": "P4/nmm", "property": "electric field gradients and quadrupole couplings", "method": {"name": "r²SCAN", "program": "dft", "known_error": "In our tests on 74 crystals, 83 quadrupole couplings of various elements lay typically 10% from the measured ones, and within 25% four times in five, though small ones can be far off."}, "notes": ["The gradients are for atoms at rest. Vzz is the tensor's principal value of largest size. A coupling is the size of eQVzz/h, for the isotope's tabulated quadrupole moment Q (Stone, IAEA, INDC(NDS)-0833, 2021)."], "caution": "Some of these results are doubtful; see the notes after them.", "structure": {"origin_choice": 2, "cell": {"a": 3.999, "c": 11.222}, "sites": [["Sr", "2c", 0.25, 0.25, 0.2565], ["Rh", "2a", 0.75, 0.25, 0], ["Ag", "2b", 0.75, 0.25, 0.5], ["As", "2c", 0.25, 0.25, 0.872]], "relaxed_in": "r²SCAN", "starting_structure": "a calculated one from the Alexandria database"}, "values": {"sites": {"Sr": {"Vzz_1e21_V_per_m2": -5.09, "asymmetry": 0.0, "isotope": "87Sr", "quadrupole_coupling_size_MHz": 37.5, "highest_NQR_line_MHz": 6.25}, "Rh": {"Vzz_1e21_V_per_m2": -0.47, "asymmetry": 0.0}, "Ag": {"Vzz_1e21_V_per_m2": 11.4, "asymmetry": 0.0}, "As": {"Vzz_1e21_V_per_m2": -5.33, "asymmetry": 0.0, "Vzz_axis": "along c", "isotope": "75As", "quadrupole_coupling_size_MHz": 40.1, "highest_NQR_line_MHz": 20.0}}}, "ground_state": {"method": "r²SCAN", "program": "dft", "energy_above_hull_meV_per_atom": 109, "magnetic_order": "none"}, "notes_on_the_results": {"notes": ["By Löwdin's projections, As's p orbital along the axis of Vzz holds 1.25 electrons, and the two across it 1.18 each on average. These counts move charge from anions to cations, so they compare only between sites with like neighbours, and to about 0.03 electron. In our tests an imbalance of under 0.2 electron followed the gradient poorly.", "At Sr, Rh and Ag, a coarser mesh of k-points may change the gradient by up to a quarter, or by 0.04 × 10²¹ V/m² where it is small."]}, "run_times": {"this_property": ["r²SCAN single point with electric field gradients (8 atoms, 2,250 k-points): 16 s on 16 vCPUs (AMD EPYC).", "r²SCAN single point with electric field gradients (8 atoms, 968 k-points): 27 s on 4 vCPUs (AMD EPYC).", "r²SCAN single point (8 atoms, 486 k-points): 20 s on 4 vCPUs (AMD EPYC).", "Together these used 7.4 vCPU-minutes."]}}